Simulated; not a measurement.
{"material": "amorphous SiO₂/largely crystalline HfO₂ with an oxide layer of Ge", "family": "dipole layers between amorphous silica and largely crystalline hafnia", "design": {"dopant": "Ge", "codopant": null, "share": 50}, "added_cations_1e14_per_cm2": {"Ge": 7.26}, "method": "Learned potentials made this structure. NEP89 quenched the two films, and PET-MAD relaxed them, and then, with every mass set to 25 u, melted the middle of the stack at 5000 K, held it at 3200 K for 4.5 ps, cooled it to 1400 K in 9 ps and then to 100 K, and relaxed it. r²SCAN at 500 eV (PAW, Γ point, dipole correction) then relaxed it for up to 12 steps, towards 0.12 eV/Å. Atoms tagged 0 stayed where the potentials put them, and those tagged 2 moved as one body. The undoped stacks' and crystalline oxides' values were calculated beforehand in the DFT code, with the same PAW files. A threshold shift is the vacuum step of a blank, which is the same stack with a layer of HfO₂, less this stack's.", "check_against_measurements": "This method missed its check: for six elements, differences between mean shifts were 0.32 V off, where 0.25 was allowed and predicting no change gives 0.44. That supports a large change's direction, and not its size. The other quantities are unchecked. No measured shift was compared for Ge.", "limits": "There is no silicon channel, gate metal or fixed charge, and the layer was put at the interface by hand. The potentials have no explicit long-range electrostatics. PET-MAD's energies favour large dipoles more than r²SCAN's do, so it probably exaggerates differences between layers. The slab's free faces can set its gap. The melt's height is fixed by an assumed volume for each oxide, which the added thickness mostly repeats.", "note": "This is one small glass. Its step scatters from glass to glass by 0.6 to 1.2 V, depending on the layer, so only the mean of many is a prediction. A state's shares are as the DFT code divides it among the atoms, and another division would give other shares.", "zero_of_the_shifts": "The blank only adds HfO₂ to HfO₂, which should shift nothing, yet its vacuum step lies 0.26 ± 0.05 V from that of the stack with no layer, for an unknown cause. So the zero of these shifts is unsure by about that much, and those from the blank were mostly more negative than the measured ones.", "threshold_shift_of_all_cells_V": {"mean": 0.011, "standard_error": 0.078, "cells": 122, "mean_from_the_stack_with_no_layer": 0.277}, "r2SCAN": {"vacuum_step_hafnia_less_silica_eV": -1.464, "slab_gap_eV": 3.91, "highest_filled_state_shares": {"O": 0.95, "Si": 0.0, "Hf": 0.05, "Ge": 0.0}, "lowest_empty_state_shares": {"O": 0.61, "Si": 0.01, "Hf": 0.13, "Ge": 0.24}, "threshold_shift_V": -0.129, "largest_force_left_eV_per_angstrom": 0.103, "dopants": {"Ge": {"effective_coordination_number": 4.14, "oxygen_bond_angstrom": 1.77, "share_of_its_oxygens_on_Si": 0.21, "share_of_its_oxygens_on_Hf": 0.66}}, "Si_O_Si_bridges": 44, "oxygens_on_one_Si": 8, "O_O_bonds": 0}, "structure_from_the_learned_potentials": {"cell_angstrom": [10.5, 10.5, 29.0], "elements": "O O O Si O O Si O O Si Si Si O O Si Si O Si O Si O Si Si Si O O Si O Si O O O Si Si O O Si O O Si O O Si O O O O O O O O O O Si O Si Si O O Si O O O O O O O O Si O O O O O O O Hf Hf Hf Hf Hf Hf O Hf O Hf O O O O Hf O Hf O O O Hf O O Hf O O O O O O Hf Hf O O O O Hf Hf O O O O O O O O O O Hf O O O O O Hf Hf Hf Hf O Hf O Hf O O O O O Hf Ge O O Ge O Ge Ge O O O O Ge O O O O Ge O O O O Ge Ge O", "tags": "100100001000001110111101111100100010100001000010111100110001100001110101211222212111111212221122221122111111212121212111212221212211222212121221111111111111111111111111", "positions_angstrom": [[0.489, 0.988, 12.364], [1.394, 6.51, 7.367], [8.62, 4.161, 5.11], [0.699, 5.866, 10.724], [8.257, 10.079, 8.649], [5.277, 7.773, 5.581], [3.845, 8.242, 6.149], [9.301, 0.424, 6.548], [4.678, 8.515, 9.92], [4.896, 7.31, 8.86], [1.675, 0.043, 8.735], [8.517, 4.153, 8.237], [9.757, 8.275, 7.281], [2.667, 0.768, 7.698], [8.036, 10.281, 10.222], [7.103, 2.378, 10.979], [5.747, 2.161, 11.867], [6.628, 7.547, 6.435], [4.64, 5.988, 9.781], [10.104, 1.598, 13.584], [4.045, 2.217, 9.858], [8.145, 7.853, 11.861], [4.367, 3.67, 6.152], [5.594, 8.991, 11.13], [8.803, 9.038, 10.96], [10.21, 4.566, 10.635], [8.638, 4.901, 10.91], [0.705, 6.046, 12.401], [2.022, 5.938, 5.984], [6.277, 7.185, 8.002], [6.452, 10.204, 10.551], [3.202, 4.806, 6.018], [3.911, 0.792, 6.687], [8.727, 9.536, 7.199], [6.541, 2.614, 9.456], [3.847, 7.892, 7.753], [1.947, 0.458, 11.871], [3.892, 2.138, 5.729], [4.679, 3.568, 7.742], [0.535, 7.675, 8.087], [0.061, 2.708, 6.278], [7.84, 3.698, 11.614], [7.195, 4.681, 5.78], [7.486, 8.92, 6.367], [1.434, 8.998, 8.331], [0.747, 5.16, 5.267], [0.377, 2.826, 16.587], [3.81, 9.864, 5.907], [0.23, 7.017, 9.626], [8.301, 1.272, 10.793], [6.573, 7.762, 11.516], [3.091, 1.61, 12.185], [7.202, 4.192, 7.318], [10.064, 4.243, 5.929], [8.623, 6.317, 11.674], [3.661, 5.641, 11.06], [5.148, 2.332, 8.67], [7.341, 6.294, 5.719], [0.371, 0.977, 8.534], [4.205, 2.543, 11.442], [2.044, 0.163, 10.287], [2.702, 7.331, 5.395], [9.688, 4.899, 7.38], [8.979, 2.593, 8.354], [5.714, 4.137, 5.302], [2.212, 5.499, 10.358], [4.029, 4.173, 11.689], [8.032, 5.074, 9.449], [9.943, 1.676, 7.402], [3.613, 6.838, 12.203], [5.21, 1.019, 7.683], [4.774, 9.428, 12.432], [10.21, 0.944, 23.89], [8.526, 1.979, 17.951], [8.474, 9.773, 18.2], [1.46, 3.337, 21.875], [3.213, 4.754, 22.356], [1.46, 2.092, 23.462], [8.466, 7.336, 23.466], [8.366, 7.285, 15.04], [6.712, 4.756, 22.355], [8.577, 3.131, 19.769], [9.101, 4.461, 18.089], [8.484, 8.555, 19.765], [3.165, 8.602, 17.939], [4.341, 8.449, 16.45], [6.852, 4.603, 20.203], [8.472, 8.586, 21.883], [7.736, 0.379, 16.11], [1.462, 5.865, 22.075], [10.213, 10.001, 22.368], [1.464, 8.586, 21.882], [1.505, 3.022, 19.85], [10.254, 9.466, 20.276], [10.216, 8.633, 23.845], [3.212, 8.635, 23.838], [8.462, 2.09, 23.46], [3.21, 3.387, 23.831], [4.163, 6.462, 16.723], [4.621, 2.667, 15.972], [10.211, 3.386, 23.836], [4.961, 0.616, 22.072], [10.269, 2.11, 19.92], [5.772, 1.634, 14.74], [8.111, 3.178, 15.511], [0.82, 9.999, 17.822], [4.945, 8.715, 19.653], [3.098, 5.524, 18.402], [4.964, 5.869, 22.067], [3.491, 8.481, 14.698], [6.709, 3.386, 23.826], [3.1, 3.967, 16.959], [3.21, 10.003, 22.365], [6.896, 0.572, 18.219], [3.217, 6.192, 23.884], [5.017, 4.496, 18.445], [8.464, 0.613, 22.076], [10.122, 4.682, 20.322], [4.514, 6.749, 19.36], [3.141, 4.492, 20.199], [3.211, 0.946, 23.887], [1.469, 6.871, 19.022], [1.459, 0.614, 22.078], [4.959, 3.342, 21.872], [6.711, 10.004, 22.364], [6.65, 9.897, 20.109], [6.713, 6.192, 23.883], [1.219, 4.531, 18.396], [8.467, 3.337, 21.874], [8.464, 5.866, 22.072], [9.798, 10.219, 16.608], [4.898, 2.905, 19.68], [4.96, 2.092, 23.456], [4.965, 7.339, 23.462], [10.212, 6.191, 23.888], [10.213, 4.752, 22.36], [9.585, 8.397, 15.993], [1.463, 7.338, 23.467], [6.772, 2.01, 19.783], [6.714, 8.634, 23.836], [3.232, 9.649, 20.247], [4.963, 8.591, 21.88], [6.709, 0.946, 23.885], [1.519, 8.954, 19.335], [9.196, 3.207, 16.856], [5.617, 9.43, 17.751], [9.363, 7.046, 18.852], [1.815, 3.49, 15.821], [10.466, 3.216, 13.578], [0.205, 4.964, 13.723], [7.492, 1.6, 14.866], [5.278, 1.837, 17.695], [6.896, 5.986, 17.519], [1.521, 4.956, 14.895], [5.508, 4.34, 15.369], [6.161, 5.867, 19.154], [6.308, 7.234, 15.34], [9.326, 5.653, 14.556], [6.763, 7.394, 19.854], [8.454, 1.43, 13.411], [5.735, 5.792, 16.212], [3.147, 1.968, 19.597], [10.356, 0.796, 14.977], [2.083, 9.48, 12.567], [8.39, 8.254, 13.393], [10.469, 5.729, 18.933], [3.425, 8.446, 12.971], [2.84, 2.259, 15.136]]}, "structure_after_r2SCAN": {"cell_angstrom": [10.5, 10.5, 29.0], "elements": "O O O Si O O Si O O Si Si Si O O Si Si O Si O Si O Si Si Si O O Si O Si O O O Si Si O O Si O O Si O O Si O O O O O O O O O O Si O Si Si O O Si O O O O O O O O Si O O O O O O O Hf Hf Hf Hf Hf Hf O Hf O Hf O O O O Hf O Hf O O O Hf O O Hf O O O O O O Hf Hf O O O O Hf Hf O O O O O O O O O O Hf O O O O O Hf Hf Hf Hf O Hf O Hf O O O O O Hf Ge O O Ge O Ge Ge O O O O Ge O O O O Ge O O O O Ge Ge O", "tags": "100100001000001110111101111100100010100001000010111100110001100001110101211222212111111212221122221122111111212121212111212221212211222212121221111111111111111111111111", "positions_angstrom": [[0.65, 1.105, 12.272], [1.394, 6.51, 7.367], [8.62, 4.161, 5.11], [0.756, 5.928, 10.72], [8.257, 10.079, 8.649], [5.277, 7.773, 5.581], [3.845, 8.242, 6.149], [9.301, 0.424, 6.548], [4.75, 8.498, 9.939], [4.896, 7.31, 8.86], [1.675, 0.043, 8.735], [8.517, 4.153, 8.237], [9.757, 8.275, 7.281], [2.667, 0.768, 7.698], [8.07, 10.294, 10.222], [7.146, 2.401, 10.956], [5.808, 2.198, 11.864], [6.628, 7.547, 6.435], [4.674, 5.993, 9.792], [10.432, 1.817, 13.526], [4.068, 2.244, 9.872], [8.241, 7.883, 11.919], [4.367, 3.67, 6.152], [5.653, 9.013, 11.146], [8.842, 9.06, 10.963], [10.279, 4.618, 10.681], [8.699, 4.924, 10.922], [0.787, 6.235, 12.364], [2.022, 5.938, 5.984], [6.277, 7.185, 8.002], [6.487, 10.22, 10.532], [3.202, 4.806, 6.018], [3.911, 0.792, 6.687], [8.727, 9.536, 7.199], [6.557, 2.619, 9.438], [3.847, 7.892, 7.753], [2.072, 0.461, 11.849], [3.892, 2.138, 5.729], [4.679, 3.568, 7.742], [0.535, 7.675, 8.087], [0.061, 2.708, 6.278], [7.89, 3.712, 11.591], [7.195, 4.681, 5.78], [7.486, 8.92, 6.367], [1.434, 8.998, 8.331], [0.747, 5.16, 5.267], [0.941, 3.101, 16.49], [3.81, 9.864, 5.907], [0.242, 7.039, 9.617], [8.331, 1.282, 10.797], [6.646, 7.848, 11.672], [3.209, 1.593, 12.196], [7.202, 4.192, 7.318], [10.064, 4.243, 5.929], [8.645, 6.33, 11.699], [3.707, 5.67, 11.083], [5.148, 2.332, 8.67], [7.341, 6.294, 5.719], [0.371, 0.977, 8.534], [4.268, 2.574, 11.452], [2.12, 0.125, 10.271], [2.702, 7.331, 5.395], [9.688, 4.899, 7.38], [8.979, 2.593, 8.354], [5.714, 4.137, 5.302], [2.264, 5.543, 10.361], [4.061, 4.197, 11.71], [8.094, 5.088, 9.456], [9.943, 1.676, 7.402], [3.684, 6.878, 12.222], [5.21, 1.019, 7.683], [4.79, 9.512, 12.39], [10.875, 1.197, 23.82], [9.192, 2.19, 17.888], [9.102, 10.036, 18.161], [2.126, 3.59, 21.804], [3.878, 5.008, 22.286], [2.125, 2.345, 23.392], [9.131, 7.59, 23.395], [8.817, 7.516, 15.166], [7.378, 5.009, 22.285], [9.23, 3.357, 19.704], [9.697, 4.708, 18.033], [9.145, 8.805, 19.697], [3.817, 8.801, 17.913], [4.892, 8.708, 16.33], [7.473, 4.863, 20.106], [9.137, 8.839, 21.813], [8.246, 0.593, 16.106], [2.127, 6.118, 22.005], [10.878, 10.254, 22.298], [2.129, 8.839, 21.812], [2.162, 3.28, 19.784], [10.916, 9.703, 20.203], [10.881, 8.886, 23.775], [3.877, 8.888, 23.768], [9.127, 2.343, 23.39], [3.875, 3.64, 23.761], [4.693, 6.725, 16.685], [5.187, 3.001, 15.993], [10.876, 3.639, 23.766], [5.626, 0.869, 22.002], [10.934, 2.366, 19.858], [6.23, 1.869, 14.765], [8.578, 3.398, 15.521], [1.448, 10.213, 17.723], [5.588, 8.949, 19.564], [3.693, 5.817, 18.347], [5.629, 6.122, 21.997], [3.772, 8.56, 14.718], [7.374, 3.639, 23.756], [3.647, 4.307, 16.857], [3.875, 10.256, 22.294], [7.49, 0.805, 18.17], [3.882, 6.445, 23.814], [5.658, 4.75, 18.286], [9.129, 0.866, 22.006], [10.745, 4.948, 20.258], [5.175, 6.972, 19.301], [3.816, 4.743, 20.113], [3.876, 1.199, 23.817], [2.082, 7.124, 18.991], [2.124, 0.867, 22.007], [5.624, 3.596, 21.802], [7.376, 10.257, 22.294], [7.294, 10.134, 20.045], [7.378, 6.446, 23.813], [1.831, 4.787, 18.339], [9.132, 3.59, 21.804], [9.129, 6.119, 22.002], [10.377, 10.483, 16.575], [5.556, 3.191, 19.598], [5.625, 2.345, 23.386], [5.63, 7.592, 23.392], [10.877, 6.444, 23.818], [10.878, 5.005, 22.29], [10.12, 8.695, 15.886], [2.128, 7.591, 23.396], [7.423, 2.272, 19.727], [7.38, 8.888, 23.766], [3.891, 9.906, 20.178], [5.628, 8.844, 21.81], [7.374, 1.199, 23.814], [2.182, 9.211, 19.256], [9.761, 3.462, 16.783], [6.2, 9.699, 17.675], [9.991, 7.304, 18.726], [2.375, 3.761, 15.727], [10.784, 3.429, 13.462], [0.52, 5.149, 13.731], [7.942, 1.824, 14.897], [5.892, 2.117, 17.674], [7.513, 6.253, 17.348], [1.974, 5.15, 14.734], [6.053, 4.646, 15.238], [6.815, 6.118, 19.022], [6.701, 7.627, 15.36], [9.764, 5.851, 14.741], [7.424, 7.646, 19.711], [8.801, 1.621, 13.406], [6.237, 6.07, 16.132], [3.806, 2.241, 19.525], [10.804, 1.09, 14.927], [2.147, 9.512, 12.624], [8.675, 8.258, 13.416], [11.078, 5.975, 18.855], [3.513, 8.487, 13.002], [3.436, 2.522, 15.12]]}, "run_times": ["melt and quench of 2 cells with the learned potential PET-MAD, 64 runs (168 atoms): 2,081 to 5,471 s each on 4 vCPUs (AMD EPYC, Intel Xeon).", "r²SCAN relaxation, 127 runs (168 atoms): 105 to 749 s each on 16 vCPUs (AMD EPYC, Intel Xeon).", "HSE06 single point, 4 runs (168 atoms): 431 to 1,491 s each on 16 vCPUs (AMD EPYC, Intel Xeon)."]}